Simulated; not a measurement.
{"formula": "ZnSiN2", "space_group": "Pna2_1", "property": "barrier to an ion's migration", "of": {"ion": "Zn", "charge": 2, "mechanism": "interstitial", "path": "the easiest"}, "method": {"name": "r²SCAN in a supercell, on paths from nudged elastic bands in the learned potential PET-MAD", "program": "The DFT code, with UPET 0.3.1 and ASE 3.30 for the paths", "known_error": "For insulators' own interstitials we have compared only four barriers with measurements, and plain r²SCAN was 0.2 to 0.4 eV too low for F in three fluorites, and 0.06 for Ag in AgBr."}, "notes": ["The barrier is the least energy, above the lowest form of one isolated interstitial, at which the hops that were found join into an endless path. The energy to make the interstitial, its binding to other defects, and zero-point motion are left out.", "The supercell has 64 atoms and repeats every 9.6 Å, with the crystal's lattice held. The interstitial is made by adding Zn²⁺, against a uniform background charge, so no polaron goes with it.", "The potential's own values, the hops' lengths and the size corrections come from structures that the learned potential PET-MAD relaxed and DFT didn't. The potential was trained on r²SCAN, and has no notion of charge.", "Each energy has its own size correction, for the strain between the defect and its periodic copies, which the potential finds in a cell of 256 atoms.", "The limiting hop is that of DFT's path, and needn't be the one that sets the potential's own barrier.", "Fixed settings of the search for hops, unless a run says otherwise: BFGS relaxes the defect's forms to 0.015 eV/Å or for 150 steps, whichever comes first. A band starts with 5 to 9 images between its ends, and has springs of 1 eV/Å² and the improved tangent. FIRE moves it to 0.3 eV/Å or for 25 steps, and then, with its top image climbing and looser limits for the others, to 0.04 eV/Å or for 80 steps. A band that passes a resting place is split there. A top image that hasn't settled is then moved on its own, by BFGS. A hop is given up if its ends relax to other places, if over 0.12 eV/Å is left on its top image, or if an atom jumps over 2.2 Å between images. In a larger cell BFGS relaxes each form and saddle to 0.01 eV/Å or for 110 steps, with a saddle kept from moving along its band. Any band still running 120 minutes into the search is stopped, and so is any relaxation at 180 minutes.", "Fixed settings of DFT's correction of a hop: it takes up to 10 quasi-Newton steps, which start from the potential's force constants and move no atom over 0.2 Å. They end once the next is predicted to change the energy by under 0.02 eV, or 0.06 after the last that is allowed, and that change is added. A saddle whose first forces reach 0.15 eV/Å (rms) is also tested by a step off it, if any step is left.", "The remaining notes are on the crystal's structure and ground state.", "The gap in r²SCAN is typically 20 to 30% too narrow, by our tests."], "caution": "Some of these results are doubtful; see the notes after them.", "structure": {"cell": {"a": 5.235, "b": 6.254, "c": 5.022}, "sites": [["Zn", "4a", 0.0836, 0.1245, 0], ["Si", "4a", 0.0727, 0.6251, 0.001], ["N", "4a", 0.0555, 0.5988, 0.3469], ["N", "4a", 0.1077, 0.1519, 0.4055]], "relaxed_in": "r²SCAN", "starting_structure": "a calculated one from the Materials Project"}, "values": {"barrier_eV": 0.19, "path_crosses_the_crystal": "along ⟨011⟩, or along a like direction in a separate row", "hops_calculated_in_DFT": [{"between": "form A and form C", "atoms_move_by_Å": [1.67, 1.45], "saddle_above_the_lowest_form_eV": 0.17}, {"between": "form A and form C", "atoms_move_by_Å": [0.95, 0.77], "saddle_above_the_lowest_form_eV": 0.19}], "energy_above_the_lowest_form_eV": {"form A": 0.0, "form B": 0.14, "form C": 0.17}, "neighbours_of_the_ion_that_moves_farthest": {"at_the_limiting_saddle": "3 N at 1.87 to 2.09 Å, 1 more N at 2.43 Å and 5 Si at 2.74 to 3.13 Å", "nearest_other_atom_there": "Zn at 2.31 Å", "nearest_N_there_had_they_not_moved": "1.73 to 2.10 Å", "nearest_N_when_it_is_on_its_lattice_site": "4 at 2.04 Å"}, "size_correction_in_the_barrier_eV": 0.03, "by_the_learned_potential_alone": {"barrier_eV": 0.26, "energies_along_the_limiting_hop_without_size_correction_eV": [0.0, 0.07, 0.16, 0.2, 0.18, 0.15, 0.13], "limiting_hop_bows_by_Å": 0.0}}, "ground_state": {"method": "r²SCAN", "program": "dft", "energy_above_hull_meV_per_atom": 0, "magnetic_order": "none"}, "notes_on_the_results": {"notes": ["As the potential relaxes it, without DFT, the interstitial can rest in several forms. Form A is at (0.34, 0.37, 0.17), with 4 N at 1.94 to 2.26 Å, 1 more N at 2.34 Å and 3 Si at 2.42 to 2.76 Å. Form B, which is 0.13 eV higher, is a pair of Zn atoms 2.26 Å apart, in place of one on a site of Zn. Form C, which is 0.15 eV higher, is a pair of Zn atoms 2.25 Å apart, in place of one on a site of Zn.", "On the potential's interstitial and saddle, r²SCAN found forces of 0.11 eV/Å (rms). Relaxing them in r²SCAN moved atoms by up to 0.08 Å. That took 1 step for the interstitial and 1 step for the saddle.", "Joining hops into one network in all three directions takes 0.25 eV, by a calculation that rests partly on structures which only the potential relaxed.", "In the supercell the potential has 0.27 eV for the saddle that limits its own easiest path, and on the same structures, with no atom moved, a second potential, PET-OMat, has 0.13 eV.", "The search follows a limited number of forms and hops, and can miss a lower path. Of 18 candidate hops, 14 were followed to a saddle, and 6 of those proved to be several hops in a row."]}, "run_times": {"this_property": ["The learned potential PET-MAD, relaxations and nudged elastic bands for an interstitial's hops (65 atoms, at least 14 paths, minima and saddles relaxed again with 257 atoms): 20 min on 16 vCPUs (AMD EPYC).", "The learned potential PET-MAD, finite-difference Hessian to precondition DFT's steps, 5 runs (65 atoms): 47 to 51 s each on 4 vCPUs (AMD EPYC), summing to 4.1 min.", "r²SCAN single point, 10 runs (65 atoms, 1 k-point, charged cell): 7 to 8 s each on 4 vCPUs (AMD EPYC), summing to 76 s.", "Together these used 5.8 vCPU-hours."]}}